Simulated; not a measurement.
{"material": "amorphous SiO₂/largely crystalline HfO₂ with an oxide layer of 50% Sr and 50% Ta", "family": "dipole layers between amorphous silica and largely crystalline hafnia", "design": {"dopant": "Ta", "codopant": "Sr", "share": 50}, "added_cations_1e14_per_cm2": {"Sr": 3.63, "Ta": 3.63}, "method": "Learned potentials made this structure. NEP89 quenched the two films, and PET-MAD relaxed them, and then, with every mass set to 25 u, melted the middle of the stack at 5000 K, held it at 3200 K for 4.5 ps, cooled it to 1400 K in 9 ps and then to 100 K, and relaxed it. r²SCAN at 500 eV (PAW, Γ point, dipole correction) then relaxed it for up to 12 steps, towards 0.12 eV/Å. Atoms tagged 0 stayed where the potentials put them, and those tagged 2 moved as one body. The undoped stacks' and crystalline oxides' values were calculated beforehand in the DFT code, with the same PAW files. A threshold shift is the vacuum step of a blank, which is the same stack with a layer of HfO₂, less this stack's.", "check_against_measurements": "This method missed its check: for six elements, differences between mean shifts were 0.32 V off, where 0.25 was allowed and predicting no change gives 0.44. That supports a large change's direction, and not its size. The other quantities are unchecked. Measured with Sr alone, in other stacks: the most negative of five caps of unknown dose (Kirsch et al., Applied Physics Letters, 2008), whose shifts were 0.25 to 0.6 V in size (Sivasubramani et al., VLSI Symposium 2007).", "limits": "There is no silicon channel, gate metal or fixed charge, and the layer was put at the interface by hand. The potentials have no explicit long-range electrostatics. PET-MAD's energies favour large dipoles more than r²SCAN's do, so it probably exaggerates differences between layers. The slab's free faces can set its gap. The melt's height is fixed by an assumed volume for each oxide, which the added thickness mostly repeats.", "note": "This is one small glass. Its step scatters from glass to glass by 0.6 to 1.2 V, depending on the layer, so only the mean of many is a prediction. A state's shares are as the DFT code divides it among the atoms, and another division would give other shares.", "zero_of_the_shifts": "The blank only adds HfO₂ to HfO₂, which should shift nothing, yet its vacuum step lies 0.26 ± 0.05 V from that of the stack with no layer, for an unknown cause. So the zero of these shifts is unsure by about that much, and those from the blank were mostly more negative than the measured ones.", "threshold_shift_of_all_cells_V": {"mean": -0.627, "standard_error": 0.074, "cells": 128, "mean_from_the_stack_with_no_layer": -0.362}, "r2SCAN": {"vacuum_step_hafnia_less_silica_eV": -0.958, "slab_gap_eV": 3.221, "highest_filled_state_shares": {"O": 0.94, "Si": 0.04, "Hf": 0.0, "Ta": 0.0, "Sr": 0.01}, "lowest_empty_state_shares": {"O": 0.36, "Si": 0.0, "Hf": 0.09, "Ta": 0.55, "Sr": 0.01}, "threshold_shift_V": -0.864, "largest_force_left_eV_per_angstrom": 0.117, "dopants": {"Sr": {"effective_coordination_number": 4.82, "oxygen_bond_angstrom": 2.539, "share_of_its_oxygens_on_Si": 0.52, "share_of_its_oxygens_on_Hf": 0.38}, "Ta": {"effective_coordination_number": 4.58, "oxygen_bond_angstrom": 1.917, "share_of_its_oxygens_on_Si": 0.17, "share_of_its_oxygens_on_Hf": 0.61}}, "Si_O_Si_bridges": 44, "oxygens_on_one_Si": 8, "O_O_bonds": 0}, "structure_from_the_learned_potentials": {"cell_angstrom": [10.5, 10.5, 29.0], "elements": "O O Si O O O O O O Si Si Si Si O O Si O Si O O O Si Si O O Si O O Si O O O O Si O Si Si O O Si O O O O O O O O Si O O O Si O O O O Si Si Si Si O Si Si O O O O O Si O O Hf O O Hf O Hf Hf O O O Hf Hf O O Hf O Hf O Hf O O O Hf O Hf O O O O O Hf O O O O O O O O O O O O O O O O Hf O O Hf Hf O O O Hf O O Hf Hf O O O Hf O O Hf Hf O Hf Hf Hf Ta Sr Sr Sr Ta O O O Ta O O O O O O O O O Ta O O Sr", "tags": "1100100101001000111011101110101010011110011010010110010101100001001110102121212121212111222222121111122122221112111121111112112222112222122121221111111111111111111111", "positions_angstrom": [[10.45, 2.608, 12.449], [4.785, 8.072, 9.704], [0.344, 5.976, 5.976], [9.718, 9.804, 5.165], [4.047, 2.948, 10.357], [4.152, 6.838, 7.663], [7.251, 0.693, 5.049], [8.738, 4.176, 11.113], [0.529, 8.757, 7.283], [6.926, 0.308, 15.622], [0.458, 9.596, 8.655], [3.5, 6.407, 6.236], [5.132, 6.718, 10.605], [6.832, 5.11, 6.526], [0.654, 3.058, 7.708], [5.507, 4.121, 6.394], [7.111, 0.079, 9.478], [8.604, 0.61, 9.867], [8.033, 5.585, 8.928], [6.113, 8.684, 7.668], [1.184, 2.44, 10.204], [4.998, 3.913, 9.492], [7.527, 4.958, 10.33], [4.323, 5.068, 5.779], [0.686, 8.215, 12.305], [1.526, 9.25, 11.451], [3.836, 4.464, 12.659], [5.189, 3.599, 7.902], [0.326, 2.078, 8.916], [5.562, 2.706, 5.522], [6.708, 6.251, 10.962], [8.28, 10.356, 7.252], [7.953, 3.007, 13.244], [6.818, 10.139, 7.935], [4.544, 0.043, 5.132], [1.211, 1.844, 11.728], [3.949, 3.036, 12.02], [5.76, 9.706, 15.854], [9.537, 9.771, 9.621], [5.759, 1.071, 5.686], [3.595, 9.379, 7.283], [4.488, 7.079, 12.052], [6.498, 3.741, 10.098], [9.48, 6.137, 6.906], [2.632, 2.122, 12.396], [8.721, 3.647, 7.256], [3.735, 7.748, 5.274], [1.494, 9.037, 9.775], [0.486, 8.895, 5.649], [9.222, 1.958, 9.204], [8.473, 1.229, 11.405], [1.92, 6.02, 6.454], [4.563, 8.34, 8.087], [6.117, 3.628, 14.814], [1.916, 9.595, 5.204], [4.532, 5.441, 9.816], [0.292, 7.362, 5.08], [4.394, 8.655, 12.61], [6.427, 2.518, 13.709], [8.717, 0.44, 5.781], [3.476, 9.358, 5.655], [0.119, 4.393, 5.497], [10.071, 3.192, 6.491], [8.908, 2.773, 11.971], [9.642, 1.796, 5.779], [0.574, 0.648, 8.279], [3.099, 9.335, 11.903], [0.896, 0.268, 11.672], [5.321, 2.301, 12.563], [8.234, 5.179, 7.393], [8.24, 9.821, 15.578], [5.866, 0.78, 7.282], [6.535, 5.864, 22.424], [9.992, 3.046, 20.227], [4.786, 6.978, 22.134], [6.498, 6.836, 18.517], [6.534, 4.491, 23.897], [4.856, 4.241, 19.848], [1.288, 3.201, 23.525], [9.946, 8.243, 19.938], [3.037, 4.492, 23.895], [6.513, 0.321, 20.318], [8.286, 8.451, 23.52], [3.29, 1.748, 18.618], [1.289, 9.706, 21.938], [1.236, 7.506, 18.324], [8.303, 4.234, 19.856], [2.52, 2.055, 16.495], [3.035, 5.864, 22.422], [3.036, 9.741, 23.896], [10.036, 0.618, 22.42], [10.036, 4.494, 23.897], [3.036, 2.051, 23.951], [6.536, 7.301, 23.949], [1.217, 9.242, 19.795], [1.288, 4.455, 21.941], [9.861, 6.731, 18.4], [0.646, 10.003, 14.958], [1.177, 4.711, 15.234], [8.306, 2.826, 18.345], [4.912, 2.875, 18.29], [8.284, 4.456, 21.942], [8.286, 3.2, 23.524], [8.294, 0.311, 18.476], [10.036, 2.053, 23.949], [3.035, 7.3, 23.947], [4.786, 1.729, 22.134], [10.036, 7.304, 23.948], [10.083, 5.599, 20.205], [3.047, 8.289, 19.895], [6.577, 3.096, 20.134], [8.284, 9.705, 21.936], [6.902, 1.534, 16.624], [10.114, 0.273, 20.316], [8.222, 8.081, 18.096], [2.933, 0.317, 20.136], [8.286, 6.98, 22.133], [2.951, 5.616, 20.255], [6.567, 5.639, 20.303], [6.57, 1.61, 18.664], [6.456, 8.313, 19.94], [4.899, 5.617, 18.355], [9.914, 1.606, 18.773], [6.536, 0.615, 22.424], [10.457, 4.626, 17.816], [3.158, 3.081, 20.153], [10.035, 9.744, 23.89], [1.287, 8.451, 23.521], [4.786, 9.702, 21.94], [1.288, 1.732, 22.134], [8.238, 9.396, 19.837], [1.302, 4.145, 19.846], [4.787, 4.453, 21.939], [6.537, 2.051, 23.95], [6.537, 9.742, 23.896], [4.787, 8.448, 23.523], [3.256, 6.994, 16.314], [8.286, 1.732, 22.133], [3.036, 0.615, 22.425], [3.125, 6.713, 18.436], [1.286, 6.981, 22.132], [4.734, 9.485, 19.813], [10.035, 5.866, 22.425], [4.787, 3.2, 23.522], [4.184, 8.671, 16.115], [8.225, 3.754, 16.114], [4.821, 5.627, 14.331], [1.035, 7.361, 14.496], [1.209, 0.522, 16.298], [6.823, 0.972, 14.151], [8.062, 5.512, 18.244], [2.89, 9.903, 16.474], [1.29, 3.746, 16.725], [6.527, 6.956, 16.322], [0.755, 10.367, 18.035], [4.73, 8.185, 18.022], [10.427, 2.057, 16.503], [8.199, 7.478, 14.084], [2.434, 4.711, 17.926], [4.842, 0.37, 18.375], [9.73, 7.018, 16.291], [3.951, 8.326, 14.21], [8.113, 7.892, 15.833], [1.312, 2.429, 18.673], [5.807, 9.312, 12.504], [8.086, 9.456, 12.7]]}, "structure_after_r2SCAN": {"cell_angstrom": [10.5, 10.5, 29.0], "elements": "O O Si O O O O O O Si Si Si Si O O Si O Si O O O Si Si O O Si O O Si O O O O Si O Si Si O O Si O O O O O O O O Si O O O Si O O O O Si Si Si Si O Si Si O O O O O Si O O Hf O O Hf O Hf Hf O O O Hf Hf O O Hf O Hf O Hf O O O Hf O Hf O O O O O Hf O O O O O O O O O O O O O O O O Hf O O Hf Hf O O O Hf O O Hf Hf O O O Hf O O Hf Hf O Hf Hf Hf Ta Sr Sr Sr Ta O O O Ta O O O O O O O O O Ta O O Sr", "tags": "1100100101001000111011101110101010011110011010010110010101100001001110102121212121212111222222121111122122221112111121111112112222112222122121221111111111111111111111", "positions_angstrom": [[10.321, 2.542, 12.495], [4.762, 8.08, 9.705], [0.344, 5.976, 5.976], [9.718, 9.804, 5.165], [3.896, 2.946, 10.24], [4.152, 6.838, 7.663], [7.251, 0.693, 5.049], [8.64, 4.154, 11.169], [0.529, 8.757, 7.283], [6.105, 0.319, 15.607], [0.458, 9.596, 8.655], [3.5, 6.407, 6.236], [5.074, 6.712, 10.593], [6.832, 5.11, 6.526], [0.654, 3.058, 7.708], [5.507, 4.121, 6.394], [7.084, 0.052, 9.48], [8.578, 0.576, 9.86], [8.015, 5.535, 8.94], [6.113, 8.684, 7.668], [1.05, 2.428, 10.24], [4.927, 3.911, 9.474], [7.456, 4.938, 10.337], [4.323, 5.068, 5.779], [0.558, 8.143, 12.303], [1.399, 9.189, 11.466], [3.51, 4.417, 12.536], [5.189, 3.599, 7.902], [0.271, 2.071, 8.905], [5.562, 2.706, 5.522], [6.642, 6.24, 10.944], [8.28, 10.356, 7.252], [7.764, 2.906, 13.24], [6.818, 10.139, 7.935], [4.544, 0.043, 5.132], [1.067, 1.776, 11.737], [3.747, 3.009, 11.895], [4.782, 9.901, 15.724], [9.522, 9.765, 9.582], [5.759, 1.071, 5.686], [3.595, 9.379, 7.283], [4.394, 7.039, 12.027], [6.409, 3.733, 10.123], [9.48, 6.137, 6.906], [2.523, 2.007, 12.341], [8.721, 3.647, 7.256], [3.735, 7.748, 5.274], [1.447, 9.002, 9.79], [0.486, 8.895, 5.649], [9.165, 1.928, 9.171], [8.394, 1.21, 11.387], [1.92, 6.02, 6.454], [4.563, 8.34, 8.087], [5.797, 3.705, 14.648], [1.916, 9.595, 5.204], [4.475, 5.441, 9.795], [0.292, 7.362, 5.08], [4.192, 8.563, 12.675], [6.179, 2.558, 13.611], [8.717, 0.44, 5.781], [3.476, 9.358, 5.655], [0.119, 4.393, 5.497], [10.071, 3.192, 6.491], [8.783, 2.738, 12.003], [9.642, 1.796, 5.779], [0.574, 0.648, 8.279], [2.969, 9.298, 11.91], [0.745, 0.202, 11.688], [5.173, 2.354, 12.387], [8.234, 5.179, 7.393], [7.329, 9.725, 15.723], [5.866, 0.78, 7.282], [5.722, 5.762, 22.393], [9.189, 2.949, 20.22], [3.973, 6.876, 22.102], [5.731, 6.755, 18.467], [5.721, 4.389, 23.865], [4.025, 4.172, 19.804], [0.475, 3.099, 23.493], [9.155, 8.167, 19.945], [2.224, 4.39, 23.864], [5.705, 0.23, 20.282], [7.473, 8.349, 23.489], [2.469, 1.662, 18.603], [0.476, 9.604, 21.906], [0.458, 7.418, 18.356], [7.492, 4.14, 19.845], [1.688, 1.938, 16.461], [2.222, 5.762, 22.391], [2.222, 9.639, 23.865], [9.223, 0.516, 22.389], [9.223, 4.392, 23.866], [2.223, 1.949, 23.92], [5.723, 7.199, 23.918], [0.444, 9.146, 19.773], [0.474, 4.353, 21.909], [9.096, 6.652, 18.456], [-0.459, 10.065, 14.875], [0.233, 4.538, 15.211], [7.504, 2.748, 18.349], [4.077, 2.804, 18.261], [7.471, 4.354, 21.91], [7.473, 3.098, 23.493], [7.488, 0.242, 18.451], [9.223, 1.95, 23.917], [2.222, 7.198, 23.916], [3.973, 1.627, 22.103], [9.223, 7.202, 23.917], [9.267, 5.504, 20.219], [2.304, 8.197, 19.816], [5.748, 3.022, 20.11], [7.471, 9.603, 21.905], [6.057, 1.532, 16.626], [9.316, 0.175, 20.274], [7.466, 8.004, 18.067], [2.109, 0.216, 20.108], [7.472, 6.878, 22.102], [2.144, 5.524, 20.187], [5.761, 5.566, 20.255], [5.751, 1.548, 18.639], [5.661, 8.224, 19.878], [4.126, 5.557, 18.298], [9.112, 1.532, 18.755], [5.723, 0.513, 22.392], [9.731, 4.524, 17.905], [2.348, 2.987, 20.13], [9.222, 9.642, 23.859], [0.474, 8.349, 23.489], [3.973, 9.6, 21.908], [0.474, 1.63, 22.102], [7.449, 9.327, 19.803], [0.489, 4.063, 19.822], [3.974, 4.351, 21.907], [5.724, 1.949, 23.919], [5.724, 9.64, 23.864], [3.974, 8.346, 23.491], [2.428, 6.948, 16.235], [7.473, 1.63, 22.101], [2.223, 0.513, 22.393], [2.348, 6.636, 18.328], [0.473, 6.879, 22.1], [3.953, 9.399, 19.772], [9.222, 5.764, 22.393], [3.974, 3.098, 23.491], [3.4, 8.624, 16.009], [7.64, 3.797, 16.185], [4.274, 5.572, 14.316], [0.14, 7.042, 14.359], [0.344, 0.412, 16.225], [6.407, 1.031, 14.181], [7.296, 5.433, 18.232], [1.964, 9.763, 16.16], [0.517, 3.626, 16.723], [5.892, 6.864, 16.18], [-0.022, 10.261, 17.984], [3.986, 8.129, 17.886], [9.603, 1.994, 16.538], [7.991, 7.551, 14.116], [1.712, 4.615, 17.827], [4.014, 0.288, 18.342], [9.048, 6.861, 16.386], [3.566, 8.094, 14.169], [7.491, 7.81, 15.844], [0.513, 2.354, 18.648], [5.585, 9.259, 12.784], [7.863, 9.719, 13.001]]}, "run_times": ["melt and quench of 2 cells with the learned potential PET-MAD, 64 runs (166 atoms): 3,141 to 6,192 s each on 4 vCPUs (AMD EPYC).", "r²SCAN relaxation, 128 runs (166 atoms): 117 to 1,399 s each on 16 vCPUs (AMD EPYC, Intel Xeon).", "HSE06 single point, 4 runs (166 atoms): 472 to 750 s each on 16 vCPUs (AMD EPYC, Intel Xeon)."]}